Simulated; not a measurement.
{"formula": "La4N2Te3", "space_group": "C2/m", "property": "orbital make-up of the electronic states", "method": {"name": "r²SCAN+rVV10, with Löwdin's projections of the states", "program": "our DFT code", "known_error": "In our tests on 61 crystals, our DFT code and VASP agreed within 0.05 eV on a centre and 1 point on a share nine times in ten, but another choice of orbitals often changes a share by 10 to 60% of itself, and typically moves a centre by 0.1 eV, or by 0.3 for an early metal's d and 0.7 for a metal's p."}, "notes": ["Our DFT code projects the states on free atoms' orbitals, made orthogonal by Löwdin's method, and our own script averages over energy, so counts and shares are approximate.", "A shell's centre is the mean energy of the middle 80% of its filled states, over all its element's atoms, and its marks are the means around their 10% and 90% points. Its count includes its share of the bonds, so a formally empty shell has one too.", "What a shell has below the lowest energy that is counted, as in the 2s bands of N, O and F, is left out, so its count can be short.", "Energies are from the valence-band top, and states are counted down to −12 eV, or −17 for Te 5s. A shell may have gaps between its marks, so its centre is a mean and needn't be a level. Weight in a distant band can pull a mark far out, and the centre too.", "The shares of the highest filled and the lowest empty state are means over any states that are degenerate with them. Those within 0.3 eV can differ, since a flatter band nearby can outweigh that state.", "The rest of the states lies in shells that aren't named, such as most elements' outer s, or in no orbital, as between the atoms. Most metals' empty p shells aren't projected on, so their neighbours' counts and shares take in part of that weight.", "The d shell of La is wide enough to take in part of the neighbours' states, so its weight in the filled states can be too high.", "The f shell of La is empty in the free atom, so its count is mixed in from other states, and its weight in the filled states depends much on the projection.", "r²SCAN puts the empty f levels of La too low, so their share of the lowest empty states can be too high.", "These states are calculated without spin–orbit coupling, which would split Te 5p.", "The remaining notes are on the crystal's structure and ground state.", "Without spin–orbit coupling, a narrow gap in r²SCAN+rVV10 of a compound of Sb, Te, Hg or Tl can be too wide as well as too narrow.", "With spin–orbit coupling a gap in r²SCAN+rVV10 is usually too narrow, so it needn't be nearer the real one than the gap without."], "caution": "The crystal's structure or ground state is in some doubt; see the notes after the results.", "structure": {"cell": {"a": 14.354, "b": 4.306, "c": 9.781, "beta": 121.31}, "sites": [["La", "4i", 0.1255, 0, 0.4139], ["La", "4i", 0.3086, 0, 0.8628], ["N", "4i", 0.3066, 0, 0.6359], ["Te", "2a", 0, 0, 0], ["Te", "4i", 0.3863, 0, 0.2783]], "relaxed_in": "r²SCAN+rVV10", "starting_structure": "a calculated one from the Alexandria database"}, "values": {"filled_shells": {"La 5d": {"electrons_per_atom": 1.8, "centre_eV": -2.25, "lower_mark_eV": -8.9, "upper_mark_eV": -0.8}, "La 4f": {"electrons_per_atom": 0.2, "centre_eV": -1.02, "lower_mark_eV": -4.6, "upper_mark_eV": -0.2}, "N 2p": {"electrons_per_atom": 3.8, "centre_eV": -1.25, "lower_mark_eV": -2.1, "upper_mark_eV": -0.4}, "Te 5s": {"electrons_per_atom": 1.7, "centre_eV": -9.94, "lower_mark_eV": -10.4, "upper_mark_eV": -9.5}, "Te 5p": {"electrons_per_atom": 4.6, "centre_eV": -1.57, "lower_mark_eV": -2.7, "upper_mark_eV": -0.4}}, "shares_within_0.3_eV_of_the_valence_band_top_percent": {"Te 5p": 55, "N 2p": 27, "La 4f": 7, "La 5d": 7, "the rest": 4}, "shares_within_0.3_eV_of_the_conduction_band_bottom_percent": {"La 5d": 81, "Te 5p": 8, "La 4f": 4, "N 2p": 1, "the rest": 5}, "shares_of_the_highest_filled_state_percent": {"Te 5p": 87, "La 4f": 8, "La 5d": 2, "N 2p": 1, "the rest": 1}, "shares_of_the_lowest_empty_state_percent": {"La 5d": 87, "Te 5p": 5, "La 4f": 2, "N 2p": 2, "the rest": 4}}, "ground_state": {"method": "r²SCAN+rVV10", "program": "our DFT code", "energy_above_hull_meV_per_atom": 33, "magnetic_order": "none"}, "notes_on_the_results": {"notes": ["The remaining notes are on the crystal's structure and ground state.", "The crystal lies 33 meV per atom above another structure of this formula, one from the Materials Project in space group Pnma."]}, "run_times": {"this_property": ["Our DFT code, r²SCAN+rVV10 single point with density of states (9 atoms, 7×7×7 k-mesh, 14×14×14 k-mesh for the density of states): 62 s on 16 vCPUs (AMD EPYC)."]}}